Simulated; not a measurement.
{"formula": "Y5Zn2In", "space_group": "I4/mcm", "property": "orbital make-up of the electronic states", "method": {"name": "r²SCAN, with Löwdin's projections of the states", "program": "our DFT code", "known_error": "In our tests on 61 crystals, our DFT code and VASP agreed within 0.05 eV on a centre and 1 point on a share nine times in ten, but another choice of orbitals often changes a share by 10 to 60% of itself, and typically moves a centre by 0.1 eV, or by 0.3 for an early metal's d and 0.7 for a metal's p."}, "notes": ["Our DFT code projects the states on free atoms' orbitals, made orthogonal by Löwdin's method, and our own script averages over energy, so counts and shares are approximate.", "A shell's centre is the mean energy of the middle 80% of its filled states, over all its element's atoms, and its marks are the means around their 10% and 90% points. Its count includes its share of the bonds, so a formally empty shell has one too.", "In our tests against measurement (in arXiv:1505.05245 and arXiv:2007.11150), r²SCAN put the d states of Zn and Cd 1.6 to 3.2 eV too high.", "Energies are from the Fermi level, and states are counted down to −17 eV. A shell may have gaps between its marks, so its centre is a mean and needn't be a level. Weight in a distant band can pull a mark far out, and the centre too.", "Densities of states are of both spins, and are converged to about 5%, except beside narrow peaks and in dips. Those at the Fermi level are averaged over about 0.1 eV, so beside a steep edge they take in its tail.", "The rest of the states lies in shells that aren't named, such as most elements' outer s, or in no orbital, as between the atoms. Most metals' empty p shells aren't projected on, so their neighbours' counts and shares take in part of that weight.", "The d shell of Y is wide enough to take in part of the neighbours' states, so its weight in the filled states and at the Fermi level can be too high.", "These states are calculated without spin–orbit coupling, which would split In 5p."], "caution": "The crystal's structure or ground state is in some doubt; see the notes after the results.", "values": {"filled_shells": {"Y 4d": {"electrons_per_atom": 2.1, "centre_eV": -1.24, "lower_mark_eV": -4.2, "upper_mark_eV": -0.2}, "Zn 3d": {"electrons_per_atom": 9.9, "centre_eV": -7.04, "lower_mark_eV": -7.2, "upper_mark_eV": -6.9}, "In 5s": {"electrons_per_atom": 1.2, "centre_eV": -5.54, "lower_mark_eV": -6.3, "upper_mark_eV": -3.7}, "In 5p": {"electrons_per_atom": 2.8, "centre_eV": -1.44, "lower_mark_eV": -2.9, "upper_mark_eV": -0.3}}, "states_at_the_fermi_level_per_eV_per_atom": 0.91, "mean_states_per_eV_per_atom_in_ranges_from_the_fermi_level": {"−1.5 to 0 eV": 0.9, "−0.3 to 0 eV": 1.23, "0 to 0.3 eV": 0.68, "0 to 1.5 eV": 1.02}, "shares_at_the_fermi_level_percent": {"Y 4d": 69, "In 5p": 11, "the rest": 19}, "states_at_the_fermi_level_per_eV_per_atom_of_its_element": {"Y 4d": 1.01, "Zn 3d": 0.013, "In 5s": 0.033, "In 5p": 0.81}}, "structure": {"cell": {"a": 8.019, "c": 13.286}, "sites": [["Y", "4c", 0, 0, 0], ["Y", "16l", 0.1608, 0.6608, 0.1441], ["Zn", "8h", 0.3711, 0.8711, 0], ["In", "4a", 0, 0, 0.25]], "relaxed_in": "r²SCAN", "starting_structure": "a calculated one from the Alexandria database"}, "ground_state": {"method": "r²SCAN", "program": "our DFT code", "energy_above_hull_meV_per_atom": 13, "magnetic_order": "ferromagnetic", "kind_of_order_is_decided_in_this_method": false}, "notes_on_the_results": {"notes": ["Within 1.5 eV of the Fermi level the density of states, per eV and atom and averaged over about 0.1 eV, is highest (1.54) at +0.75 eV. Within 1.5 eV of the Fermi level it is lowest (0.57) at −1.00 eV.", "The remaining notes are on the crystal's structure and ground state.", "The magnetic order is undecided, since a rougher run with opposed spins, which are slight within the atomic spheres, ended near or below parallel spins and wasn't followed up. DFT often gives a metal weak moments that the real one lacks, so this one's may not be real."]}, "run_times": {"this_property": ["Our DFT code, r²SCAN single point with density of states (16 atoms, 6×6×6 k-mesh, 10×10×10 k-mesh for the density of states, spin-polarised): 1.7 min on 16 vCPUs (AMD EPYC)."]}}